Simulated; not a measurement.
{"formula": "PbNiPdO4", "space_group": "Imma", "property": "orbital make-up of the electronic states", "method": {"name": "r²SCAN+U (U = 2.4 eV on Ni), with Löwdin's projections of the states", "program": "our DFT code", "known_error": "In our tests on eleven compounds of Cr to Ni, VASP's U, which acts on other orbitals than our DFT code's, gave the d states 1 to 9 points more of the valence edge, in one made the lowest empty state another band's, and moved the d states' centre up by up to 0.4 eV and the anion's p down by up to 0.6 in the five where those were compared, while another choice of orbitals often changes a share by 10 to 60% of itself."}, "notes": ["Our DFT code projects the states on free atoms' orbitals, made orthogonal by Löwdin's method, and our own script averages over energy, so counts and shares are approximate.", "A shell's centre is the mean energy of the middle 80% of its filled states, over all its element's atoms, and its marks are the means around their 10% and 90% points. Its count includes its share of the bonds, so a formally empty shell has one too.", "What a shell has below the lowest energy that is counted, as in the 2s bands of N, O and F, is left out, so its count can be short.", "Energies are from the valence-band top, and states are counted down to −12 eV, or −17 for Pb 6s. A shell may have gaps between its marks, so its centre is a mean and needn't be a level. Weight in a distant band can pull a mark far out, and the centre too.", "The U lowers the filled states of the shell that it acts on and raises the empty ones, so these figures depend on its size.", "The shares of the highest filled and the lowest empty state are means over any states that are degenerate with them. Those within 0.3 eV can differ, since a flatter band nearby can outweigh that state.", "The rest of the states lies in shells that aren't named, such as most elements' outer s, or in no orbital, as between the atoms. Most metals' empty p shells aren't projected on, so their neighbours' counts and shares take in part of that weight.", "These states are calculated without spin–orbit coupling, which would split Pb 6p.", "The remaining notes are on the crystal's structure and ground state.", "In our tests on oxides of divalent Mn or Ni, the gap in r²SCAN with a U was mostly too narrow, by up to 1.8 eV.", "r²SCAN+U can choose the wrong magnetic order, or give one to a crystal that really has none."], "caution": "The crystal's structure or ground state is in some doubt; see the notes after the results.", "values": {"filled_shells": {"Pb 6s": {"electrons_per_atom": 1.7, "centre_eV": -6.48, "lower_mark_eV": -8.9, "upper_mark_eV": -0.7}, "Pb 6p": {"electrons_per_atom": 1.0, "centre_eV": -4.22, "lower_mark_eV": -7.1, "upper_mark_eV": -1.3}, "Ni 3d": {"electrons_per_atom": 8.2, "centre_eV": -3.76, "lower_mark_eV": -6.1, "upper_mark_eV": -2.2}, "Pd 4d": {"electrons_per_atom": 8.0, "centre_eV": -4.33, "lower_mark_eV": -6.9, "upper_mark_eV": -1.7}, "O 2p": {"electrons_per_atom": 4.9, "centre_eV": -4.12, "lower_mark_eV": -6.9, "upper_mark_eV": -1.6}}, "shares_within_0.3_eV_of_the_valence_band_top_percent": {"O 2p": 56, "Pb 6s": 20, "Pd 4d": 13, "Pb 6p": 4, "Ni 3d": 1, "the rest": 6}, "shares_within_0.3_eV_of_the_conduction_band_bottom_percent": {"Pd 4d": 43, "O 2p": 39, "Pb 6p": 5, "Pb 6s": 2, "Ni 3d": 1, "the rest": 10}, "shares_of_the_highest_filled_state_percent": {"O 2p": 61, "Pb 6s": 20, "Pd 4d": 11, "Pb 6p": 3, "the rest": 5}, "shares_of_the_lowest_empty_state_percent": {"Pd 4d": 37, "O 2p": 32, "Pb 6p": 21, "the rest": 9}}, "structure": {"cell": {"a": 6.232, "b": 6.722, "c": 8.675}, "sites": [["Pb", "4e", 0, 0.25, 0.6363], ["Ni", "4a", 0, 0, 0], ["Pd", "4c", 0.25, 0.25, 0.25], ["O", "8h", 0, 0.0579, 0.2376], ["O", "8i", 0.215, 0.25, 0.0179]], "relaxed_in": "r²SCAN+U (U = 2.4 eV on Ni)", "starting_structure": "a calculated one from the Alexandria database"}, "ground_state": {"method": "r²SCAN+U", "program": "our DFT code", "energy_above_hull_meV_per_atom": 57, "magnetic_order": "antiferromagnetic"}, "notes_on_the_results": {"notes": ["The remaining notes are on the crystal's structure and ground state.", "The electrons with a U may settle in several states, and this is the lowest that a search found in this cell.", "The ground state's band edges weren't searched for again with spin–orbit coupling, so its gap with that may be too wide."]}, "run_times": {"this_property": ["Our DFT code, r²SCAN+U single point with density of states (28 atoms, 100 k-points, 567-point k-mesh for the density of states, spin-polarised): 39 s on 16 vCPUs (AMD EPYC)."]}}